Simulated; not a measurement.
{"formula": "CsNa2Tl3Cl6", "space_group": "C2/m", "property": "refractive index and optical absorption", "method": {"name": "r²SCAN+rVV10 by independent particles, moved to HSE06's gap, without excitons, local fields, phonons or spin–orbit coupling", "program": "dft", "known_error": "In our tests on 54 crystals with direct gaps over 1.2 eV, it missed the refractive index measured below the gap by 3% on average, while Abbe numbers were about a quarter too high, and absorption near the edge was often only half the measured."}, "notes": ["If p, d or f levels of Tl form a band edge, spin–orbit coupling mixes them, which can brighten a weak or forbidden transition, though not one that parity forbids, and can shrink the spread between polarisations.", "The onsets share the error of HSE06's gap. In our tests on ten halides of Tl or Pb, HSE06 without spin–orbit coupling missed the measured gap by 0.3 eV on average, either way.", "In our tests on five halides of Tl or Pb, HSE06's gap with the coupling was 0.4 to 1.0 eV narrower than the measured one.", "Coordinates of k are in the reciprocal axes of the conventional cell.", "The remaining notes are on the crystal's structure and ground state.", "Without spin–orbit coupling, the gap in r²SCAN+rVV10 of a halide of Tl or Pb is typically about 10% too narrow.", "With spin–orbit coupling a gap in r²SCAN+rVV10 is usually too narrow, so it needn't be nearer the real one than the gap without."], "caution": "Some of these results are doubtful; see the notes after them.", "values": {"refractive_index_at_long_wavelengths": 1.85, "electronic_permittivity": 3.43, "refractive_index_at_589_nm": 1.9, "refractive_index_at_589_nm_by_polarisation": {"at 47° from a": 1.89, "along b": 1.9, "at 36° from c": 1.91}, "birefringence_at_long_wavelengths": 0.023, "birefringence_at_589_nm": 0.025, "abbe_number": 25, "onset_of_direct_absorption_at_1_per_μm_eV": 4.31, "onset_above_band_gap_eV": 0.16, "onset_of_direct_absorption_at_10_per_μm_eV": 5.06, "direct_absorption_at_589_nm_per_μm": 0, "efficiency_of_an_ideal_solar_cell_0.5_μm_thick_by_direct_absorption_percent": 0.0}, "structure": {"cell": {"a": 19.114, "b": 4.343, "c": 8.824, "beta": 101.6}, "sites": [["Cs", "2a", 0, 0, 0], ["Na", "4i", 0.322, 0, 0.6527], ["Tl", "2c", 0, 0, 0.5], ["Tl", "4i", 0.3381, 0, 0.1737], ["Cl", "4i", 0.1761, 0, 0.5761], ["Cl", "4i", 0.1839, 0, 0.1226], ["Cl", "4i", 0.4655, 0, 0.7174]], "relaxed_in": "r²SCAN+rVV10", "starting_structure": "a calculated one from the Alexandria database"}, "ground_state": {"method": "r²SCAN+rVV10", "program": "dft", "energy_above_hull_meV_per_atom": 61, "magnetic_order": "none"}, "notes_on_the_results": {"notes": ["Every transition is moved up by 0.63 eV, which makes the least direct gap 4.18 eV, as in HSE06. The band gap in HSE06 is 4.15 eV, and without phonons nothing is absorbed between the two.", "The transition across r²SCAN+rVV10's least direct gap, at the zone-boundary point k = (0.5, 0.5, −0.5), is weak: its Kane energy 2|p|²/m is 0.08 eV, as a mean over polarisations. The first transition at that point whose mean Kane energy is 1 eV or more lies 1.62 eV higher.", "Some polarisation reaches 1 per μm at 4.20 eV, and at 4.84 eV all of them do, a spread of 0.64 eV. The first polarisation lies at 45° from a and the last along b, 90° apart.", "Up to 11 eV, the mean ε₂, smoothed by 0.1 eV, has a peak of 5.3 at 6.6 eV.", "Spin–orbit coupling, which is left out, narrows the least direct gap by 0.19 eV, and may move the onsets by as much."]}, "run_times": {"this_property": ["HSE06 single point with band energies (12 atoms, 25 k-points, bands at 7 k-points): 23 s on 16 vCPUs (Intel Xeon).", "r²SCAN+rVV10 single point with independent-particle optics (12 atoms, 60 k-points, 30-point k-mesh for the optics, 118 bands, k·p interpolation between the k-points): 92 s on 4 vCPUs (Intel Xeon).", "r²SCAN+rVV10 single point with independent-particle optics (12 atoms, 60 k-points, 1 k-point for the optics, 31 empty bands): 52 s on 4 vCPUs (Intel Xeon).", "Together these used 16 vCPU-minutes."]}}